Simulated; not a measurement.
{"formula": "KNaAgCl3", "space_group": "P2_1/m", "property": "orbital make-up of the electronic states", "method": {"name": "r²SCAN+rVV10, with Löwdin's projections of the states", "program": "our DFT code", "known_error": "In our tests on 61 crystals, our DFT code and VASP agreed within 0.05 eV on a centre and 1 point on a share nine times in ten, but another choice of orbitals often changes a share by 10 to 60% of itself, and typically moves a centre by 0.1 eV, or by 0.3 for an early metal's d and 0.7 for a metal's p."}, "notes": ["Our DFT code projects the states on free atoms' orbitals, made orthogonal by Löwdin's method, and our own script averages over energy, so counts and shares are approximate.", "A shell's centre is the mean energy of the middle 80% of its filled states, over all its element's atoms, and its marks are the means around their 10% and 90% points. Its count includes its share of the bonds, so a formally empty shell has one too.", "Energies are from the valence-band top, and states are counted down to −12 eV, or −17 for K 3p and Cl 3p. A shell may have gaps between its marks, so its centre is a mean and needn't be a level. Weight in a distant band can pull a mark far out, and the centre too.", "The shares of the highest filled and the lowest empty state are means over any states that are degenerate with them. Those within 0.3 eV can differ, since a flatter band nearby can outweigh that state.", "The remaining notes are on the crystal's structure and ground state.", "r²SCAN+rVV10 puts Cu's and Ag's filled d levels too high, so such a compound's gap is typically 1 to 2 eV too narrow, and can close."], "caution": "Some of these results are doubtful; see the notes after them.", "values": {"filled_shells": {"K 3p": {"electrons_per_atom": 6.0, "centre_eV": -11.84, "lower_mark_eV": -11.9, "upper_mark_eV": -11.8}, "Ag 4d": {"electrons_per_atom": 9.9, "centre_eV": -2.02, "lower_mark_eV": -3.5, "upper_mark_eV": -0.5}, "Cl 3p": {"electrons_per_atom": 5.7, "centre_eV": -1.76, "lower_mark_eV": -3.5, "upper_mark_eV": -0.6}}, "shares_within_0.3_eV_of_the_valence_band_top_percent": {"Cl 3p": 55, "Ag 4d": 43, "the rest": 1}, "shares_within_0.3_eV_of_the_conduction_band_bottom_percent": {"Cl 3p": 21, "Ag 4d": 1, "the rest": 78}, "shares_of_the_highest_filled_state_percent": {"Cl 3p": 55, "Ag 4d": 44, "the rest": 1}, "shares_of_the_lowest_empty_state_percent": {"Cl 3p": 17, "Ag 4d": 1, "the rest": 82}}, "structure": {"cell": {"a": 8.138, "b": 4.122, "c": 9.393, "beta": 107.42}, "sites": [["K", "2e", 0.2198, 0.25, 0.2322], ["Na", "2e", 0.6667, 0.25, 0.1301], ["Ag", "2e", 0.1102, 0.25, 0.5966], ["Cl", "2e", 0.0915, 0.25, 0.8618], ["Cl", "2e", 0.5352, 0.25, 0.8312], ["Cl", "2e", 0.7513, 0.25, 0.4869]], "relaxed_in": "r²SCAN+rVV10", "starting_structure": "a calculated one from the Alexandria database"}, "ground_state": {"method": "r²SCAN+rVV10", "program": "our DFT code", "energy_above_hull_meV_per_atom": 47, "magnetic_order": "none"}, "notes_on_the_results": {"notes": ["The highest energy at which K 3p holds most of the states is −11.73 eV, and the next band begins 7.85 eV above that.", "The rest of the states lies in shells that aren't named, such as most elements' outer s, or in no orbital, as between the atoms. At the conduction-band bottom it is so large that the named shells are a poor description. Most metals' empty p shells aren't projected on, so their neighbours' counts and shares take in part of that weight."]}, "run_times": {"this_property": ["Our DFT code, r²SCAN+rVV10 single point with density of states (12 atoms, 72 k-points, 686-point k-mesh for the density of states): 51 s on 16 vCPUs (Intel Xeon)."]}}